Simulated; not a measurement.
{"formula": "AcGeF7", "space_group": "P2_1/m", "property": "electric field gradients and quadrupole couplings", "method": {"name": "r²SCAN", "program": "dft", "known_error": "In our tests on 74 crystals, 83 quadrupole couplings of various elements lay typically 10% from the measured ones, and within 25% four times in five, though small ones can be far off."}, "notes": ["The gradients are for atoms at rest. Vzz is the tensor's principal value of largest size. A coupling is the size of eQVzz/h, for the isotope's tabulated quadrupole moment Q (Stone, IAEA, INDC(NDS)-0833, 2021). A site's number counts its element's sites in the structure's order.", "We haven't compared a gradient at Ac with measurement, so the known error doesn't cover it.", "The values leave out spin–orbit coupling.", "The remaining notes are on the crystal's structure and ground state.", "The gap of a halide in r²SCAN is typically 25 to 35% too narrow, by our tests."], "caution": "Some of these results are doubtful; see the notes after them.", "structure": {"cell": {"a": 6.552, "b": 5.141, "c": 8.306, "beta": 101.94}, "sites": [["Ac", "2e", 0.1679, 0.25, 0.1834], ["Ge", "2e", 0.3026, 0.25, 0.7155], ["F", "2e", 0.2628, 0.25, 0.495], ["F", "2e", 0.3421, 0.25, 0.9379], ["F", "2e", 0.8911, 0.25, 0.9313], ["F", "4f", 0.1054, 0.0058, 0.7062], ["F", "4f", 0.4983, 0.5082, 0.2734]], "relaxed_in": "r²SCAN", "starting_structure": "a guess, made by putting other elements into another crystal's structure, and relaxing or resizing it with learned potentials"}, "values": {"sites": {"Ac": {"Vzz_1e21_V_per_m2": 25.0, "asymmetry": 0.59}, "Ge": {"Vzz_1e21_V_per_m2": -1.23, "asymmetry": 0.54, "Vzz_axis": "along a", "isotope": "73Ge", "quadrupole_coupling_size_MHz": 5.82, "highest_NQR_line_MHz": 0.946}, "F1": {"Vzz_1e21_V_per_m2": 15.1, "asymmetry": 0.07}, "F2": {"Vzz_1e21_V_per_m2": 13.9, "asymmetry": 0.03}, "F3": {"Vzz_1e21_V_per_m2": -3.75, "asymmetry": 0.85}, "F4": {"Vzz_1e21_V_per_m2": 14.7, "asymmetry": 0.08}, "F5": {"Vzz_1e21_V_per_m2": 14.9, "asymmetry": 0.04}}}, "ground_state": {"method": "r²SCAN", "program": "dft", "energy_above_hull_meV_per_atom": 0, "magnetic_order": "none"}, "notes_on_the_results": {"notes": ["By Löwdin's projections, Ge's p orbital along the axis of Vzz holds 0.46 electrons, and the two across it 0.45 each on average. These counts move charge from anions to cations, so they compare only between sites with like neighbours, and to about 0.03 electron. In our tests an imbalance of under 0.2 electron followed the gradient poorly.", "Where the asymmetry is near 1, Vzz's sign and axis say little.", "The remaining notes are on the crystal's structure and ground state.", "The crystal's relaxation began in space group P2_1 with 18 atoms in the primitive cell, and ended within 0.03 Å of the higher symmetry of space group P2_1/m."]}, "run_times": {"this_property": ["r²SCAN single point with electric field gradients (18 atoms, 150 k-points): 13 s on 16 vCPUs (Intel Xeon).", "r²SCAN single point (18 atoms, 150 k-points): 22 s on 16 vCPUs (Intel Xeon).", "Together these used 9.3 vCPU-minutes."]}}